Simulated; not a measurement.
{"formula": "K2EuGeSe5", "space_group": "P2_1/c", "property": "effective masses", "method": {"name": "r²SCAN+rVV10 without spin–orbit coupling or phonons, as the bare bands' conductivity masses, averaged over each edge's carriers at 300 K", "program": "The DFT code and BoltzTraP2 26.3.1", "known_error": "We have no test on magnets or on bands as narrow as its holes', whose masses depend strongly on the functional, and whose real carriers often hop as small polarons."}, "notes": ["A carrier's mass is the harmonic mean over directions.", "The distance to the next band is the least at one k-point, among the states within 0.1 eV of the edge.", "A density-of-states mass is that of one band with both spins which would hold as many carriers.", "Spin–orbit coupling on its heavy atoms can change the masses markedly.", "The moments are held in their order, which a real crystal may have lost at 300 K. Another order, even of nearly the same energy, can halve or double a heavy mass.", "Values are capped at 50 mₑ. A heavier mass is only rough, and the interpolation's noise can make it far too light.", "r²SCAN+rVV10 puts europium's filled 4f states too high, so the holes here may be theirs where a real crystal's aren't.", "Coordinates of k are in the reciprocal axes of the conventional cell.", "The remaining notes are on the crystal's structure and ground state.", "r²SCAN can make the volume of a compound of divalent Eu 5% too small.", "r²SCAN puts europium's filled 4f states too high, so the real gap may be much wider than r²SCAN's.", "r²SCAN+rVV10 can choose the wrong magnetic order, or give one to a crystal that really has none."], "caution": "Some of these results are doubtful; see the notes after them.", "structure": {"cell": {"a": 11.747, "b": 9.885, "c": 8.801, "beta": 90.51}, "sites": [["K", "4e", 0.0417, 0.2042, 0.0223], ["K", "4e", 0.1985, 0.5496, 0.8705], ["Eu", "4e", 0.4844, 0.2283, 0.1029], ["Ge", "4e", 0.2525, 0.0175, 0.7985], ["Se", "4e", 0.0687, 0.5123, 0.1979], ["Se", "4e", 0.2531, 0.6425, 0.5037], ["Se", "4e", 0.2894, 0.2425, 0.8662], ["Se", "4e", 0.4066, 0.537, 0.1355], ["Se", "4e", 0.4181, 0.5649, 0.67]], "relaxed_in": "r²SCAN+rVV10", "starting_structure": "a measured one from the Crystallography Open Database"}, "values": {"electron_mass_mₑ": 0.87, "electron_masses_by_direction_mₑ": {"at 2° from [101]": 0.55, "along b": 1.1, "at 14° from [10−1]": 1.4}, "electron_density_of_states_mass_mₑ": 1.1, "effective_density_of_conduction_states_at_300_K_per_cm3": 2.9e+19, "conduction_bottom_at": "near k = (0.18, 0, 0.29)", "distance_to_the_next_conduction_band_of_its_spin_eV": 0.0, "distance_to_the_conduction_bottom_of_the_other_spin_eV": 0.02, "hole_mass_mₑ": "over 50", "hole_masses_by_direction_mₑ": {"along c": "over 50", "along b": "over 50", "along a": "over 50"}, "hole_density_of_states_mass_mₑ": 24, "effective_density_of_valence_states_at_300_K_per_cm3": 3e+21, "valence_top_at": "near k = (0.15, 0.33, 0)", "distance_to_the_next_valence_band_of_its_spin_eV": 0.0, "distance_to_the_valence_top_of_the_other_spin_eV": 1.89}, "ground_state": {"method": "r²SCAN+rVV10", "program": "dft", "energy_above_hull_meV_per_atom": 17, "magnetic_order": "ferromagnetic", "kind_of_order_is_decided_in_this_method": false}, "notes_on_the_results": {"notes": ["The valence band comes within 0.02 eV of its top at a point near k = (0.18, 0, 0.29) too.", "Holes, whose edge lies at a point near k = (0.15, 0.33, 0): 120 mₑ along c, 130 along b and 2000 along a, with a harmonic mean of 180. Their band comes within 0.02 eV of that edge at a point near k = (0.18, 0, 0.29), where the gap counts as direct. Their density-of-states mass, that of one band with both spins which would hold as many carriers as all their valleys do, is 24.5 mₑ. Two bands of one spin meet at the edge, to within 5 meV. The other spin's edge lies about 1.89 eV lower.", "The gap of these bands, 0.28 eV, is well under HSE06's, 1.66, so their edges may be other states than the real ones, or have other shapes.", "A check of the slopes at some points suggests that the interpolation makes the holes about 10% too heavy.", "The remaining notes are on the crystal's structure and ground state.", "The magnetic order is undecided, since the lowest states are too close to rank with confidence."]}, "run_times": {"this_property": ["r²SCAN+rVV10 single point with band energies, 9 runs (36 atoms, 54 k-points, spin-polarised): from 61 s (bands at 2 k-points) to 13 min (bands at 160 k-points) on 16 vCPUs, summing to 61 min.", "BoltzTraP2, band interpolation and Boltzmann transport (36 atoms, 38 bands, 466 irreducible k-points): 20 s on 4 vCPUs (AMD EPYC).", "Together these used 16 vCPU-hours."]}}